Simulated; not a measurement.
{"fragment": "H", "formula": "H", "covered_by": "Al*, 16 in the cell, or 15.6 a nm²", "face": "IrAl(110)", "about": "Part of a network of reactions for the thermal atomic layer deposition of IrAl on itself. The slab was cut from the crystal at rev-vdW-DF2's lattice (a = 3.006 Å), and is 6.5 Å thick, with its lowest 50% of atoms held and Al and Ir outermost. In rev-vdW-DF2 it had the lowest surface energy, by only 1 to 3%, of 8 endings of 5 low-index faces that aren't polar, each in its smallest cell, at chemical potentials midway between those of the film's equilibria with its two neighbouring solids. In rev-vdW-DF2's tests of this slab with Cl, CO and an adatom, a finer k-mesh than the energies' moved an energy of adsorption by up to 0.04 eV (2.2%), a wider cell (where the site was the same) by 0.02 eV (1.0%), and more held layers by 0.08 eV (4.1%), where the percentages are of those energies' mean size.", "method": "Plane-wave PAW DFT in our DFT code. rev-vdW-DF2 made the structures and vibrations, from starts that learned potentials proposed, and r²SCAN+rVV10, optB88-vdW and RPBE are single points on those structures. optB88-vdW is close kin to rev-vdW-DF2, so their agreement shows little. RPBE has no dispersion, so it binds large fragments too weakly, to the slab and to each other. A star marks what is adsorbed. Energies are electronic, with no zero-point energy unless they say so. PET-MAD ran with D3 dispersion. The slab is Al32Ir32, with its lowest 32 atoms held, in a cell of 1.02 nm² by 22.5 Å, with a dipole correction. Its k-mesh is 2×2 shifted for structures and 3×3 for energies, which are extrapolated from a Gaussian smearing of 0.2 eV. Each energy had a search for lower electronic states. rev-vdW-DF2's also tested for a magnet, and the other methods have spin only where it found one. In a bond or a structure the slab's atoms are marked (s) and the layer's (l), and z is from the slab's highest atom under the layer alone. Atoms count as bonded within 1.22 times the sum of their covalent radii plus 0.1 Å, and hollows of different stacking aren't told apart. Wavenumbers are with the slab held still, so by the reduced mass the stretch of a bond to one of its atoms is too low, by up to about half where that atom is much the lighter. The layer is held still too, so the stretch of a heavy atom's bond to one of its light atoms can be several times too low. The layer serves as the surface. Its atoms stay near their places in the lowest arrangement found in which all touch the slab, and none of the slab's moves by over about 1.8 Å. Each energy is taken against that layer alone. Whatever the equation names is added to the whole layer. Whether such a layer would form, or last at a process's temperature, isn't tested here.", "the_layer_alone_in_rev-vdW-DF2": {"copies_by_their_bonds": {"Al to 1 Al and 2 Ir": 8, "Al to 2 Al and 1 Ir": 8}, "contacts_of_bonding_length_between_copies": {"Al–Al": 48}}, "known_errors": ["Against 9 binding energies of H, O and small molecules on Ru, Rh and Ir, derived from measurements, the mean absolute error was 0.33 eV (29% of the mean size) in rev-vdW-DF2, 0.49 (43%) in r²SCAN+rVV10, 0.33 (29%) in optB88-vdW and 0.29 (25%) in RPBE. In rev-vdW-DF2, all of them were too strong. RPBE's error is mostly that of NH₃ and two alkanes, which it binds too weakly or not at all. In rev-vdW-DF2, 7 differences between them of over 0.2 eV (0.61 on average) were 25% off, and 100% had the right sign. So rev-vdW-DF2 missed our pass mark (0.2 eV and 25%, with differences under 50% off and 85% right in sign). Trends between faces are barely tested. No measured case had a halogen, a precursor or a large ligand, or was on Mo or a compound.", "That check is of clean faces. Among spectators only two values were checked, water's binding among O on Ru and CO's barrier to burning among O on Rh (with 0.44 of a layer, against the measured 0.5), and the mean absolute error was 0.18 eV (20% of the mean size) in rev-vdW-DF2, 0.33 (37%) in r²SCAN+rVV10, 0.18 (21%) in optB88-vdW and 0.27 (30%) in RPBE. These are too few for a pass.", "A lower arrangement may exist. A fragment that is no step's reactant has seldom had such a start.", "Of 161 random states and tops on covered faces, a search twice as long from another seed found one lower by over 0.1 eV for 29 (18%), by 1.12 eV at most, and only a higher one for 25. It found one for 1 of the 2 that had none.", "In 14 random cases with no spin in the narrower cells, VASP's r²SCAN+rVV10 gave the saddles' heights over their two ends within 0.008 eV of this program's on average (1.0% of their mean size), and 0.04 eV at worst."], "search": "The learned potential PET-MAD relaxed 32 starts. Another learned potential relaxed the lowest again, with more starts. DFT relaxed 4 of the proposed structures.", "reaction": "0.5 H2(g) → H*", "its_energy_eV": {"covered": {"rev-vdW-DF2": -0.19, "r²SCAN+rVV10": -0.28, "optB88-vdW": -0.19, "RPBE": -0.02, "range": "0.26 eV, 153% of their mean size (0.09 eV without RPBE)", "signs": "too near zero to tell"}, "clean": {"rev-vdW-DF2": -0.62, "r²SCAN+rVV10": -0.73, "optB88-vdW": -0.57, "RPBE": -0.52}}, "rise_from_the_clean_face_eV": {"rev-vdW-DF2": 0.43, "r²SCAN+rVV10": 0.45, "optB88-vdW": 0.39, "RPBE": 0.49, "range": "0.10 eV, 23% of their mean size (0.06 eV without RPBE)", "signs": "agree"}, "in_rev-vdW-DF2": {"bonded": "H to 2 Al", "bonded_on_the_clean_face": "H to 1 Ir", "bonds_to_the_slab_Å": {"H1–Al(l)": [1.68, 1.9]}, "bader_charge_e": -0.85, "work_function_eV": {"the_layer_alone": 4.38, "with_it": 4.33}, "wavenumbers_cm-1": "417 834 1440", "structure_Å": "H1 0.00 0.00 3.27; Al(l) -0.03 -1.67 2.37; Al(l) -0.68 0.90 2.02"}, "run_times": ["a search for a fragment's layers with the learned potential PET-MAD (84 atoms): 885 s on 16 vCPUs (AMD EPYC).", "anneals by molecular dynamics, and relaxations with a learned potential, and not DFT (80 atoms): 128 s on one shared H100.", "relaxations with a learned potential, and not DFT, 2 runs (80 to 81 atoms): 1 to 4 s each on one shared H100.", "rev-vdW-DF2 relaxation of a slab in our DFT code, 8 runs (80 to 81 atoms): 27 to 140 s each on 16 vCPUs (AMD EPYC, Intel Xeon).", "rev-vdW-DF2 single point on a slab in our DFT code, with a search for lower electronic states, 3 runs (80 to 81 atoms): 15 to 234 s each on 16 vCPUs (AMD EPYC, Intel Xeon).", "a search for a fragment's poses with the learned potential PET-MAD (81 atoms): 68 s on 16 vCPUs (Intel Xeon).", "r²SCAN+rVV10 single point on a slab in our DFT code, with a search for lower electronic states, 2 runs (80 to 81 atoms): 122 to 195 s each on 16 vCPUs (AMD EPYC, Intel Xeon).", "optB88-vdW single point on a slab in our DFT code, with a search for lower electronic states, 2 runs (80 to 81 atoms): 38 to 126 s each on 16 vCPUs (AMD EPYC, Intel Xeon).", "RPBE single point on a slab in our DFT code, with a search for lower electronic states, 2 runs (80 to 81 atoms): 19 to 35 s each on 16 vCPUs (AMD EPYC).", "rev-vdW-DF2 force constants of an adsorbate by finite differences in our DFT code (81 atoms): 77 s on 16 vCPUs (Intel Xeon)."]}